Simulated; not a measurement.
{"formula": "K2NiH6", "space_group": "Fm-3m", "property": "refractive index and optical absorption", "method": {"name": "r²SCAN by independent particles, moved to HSE06's gap, without excitons, local fields, phonons or spin–orbit coupling", "program": "dft", "known_error": "In our tests on 54 crystals with direct gaps over 1.2 eV, it missed the refractive index measured below the gap by 3% on average, while Abbe numbers were about a quarter too high, and absorption near the edge was often only half the measured."}, "notes": ["The onsets share the error of HSE06's gap. In our tests on eight compounds of Cr, Fe, Co or Ni without moments, HSE06's gap was always wider than the measured one, by 0.5 to 2.3 eV, about as much as it lay above plain r²SCAN's.", "The remaining notes are on the crystal's structure and ground state.", "The gap in r²SCAN is typically 20 to 30% too narrow, by our tests."], "caution": "Some of these results are doubtful; see the notes after them.", "values": {"refractive_index_at_long_wavelengths": 1.7, "electronic_permittivity": 2.9, "refractive_index_at_589_nm": 1.75, "abbe_number": 22, "onset_of_direct_absorption_at_1_per_μm_eV": 4.89, "onset_above_band_gap_eV": 0.26, "onset_of_direct_absorption_at_10_per_μm_eV": 5.03, "direct_absorption_at_589_nm_per_μm": 0, "efficiency_of_an_ideal_solar_cell_0.5_μm_thick_by_direct_absorption_percent": 0.0}, "structure": {"cell": {"a": 7.924}, "sites": [["K", "8c", 0.25, 0.25, 0.25], ["Ni", "4a", 0, 0, 0], ["H", "24e", 0.1889, 0, 0]], "relaxed_in": "r²SCAN", "starting_structure": "a calculated one, made by putting other elements into a structure from the Materials Project or the Crystallography Open Database and relaxing it with the learned potential PET-OMat"}, "ground_state": {"method": "r²SCAN", "program": "dft", "energy_above_hull_meV_per_atom": 0, "magnetic_order": "none"}, "notes_on_the_results": {"notes": ["Every transition is moved up by 0.95 eV, which makes the least direct gap 4.70 eV, as in HSE06. The band gap in HSE06 is 4.63 eV, and without phonons nothing is absorbed between the two.", "The transition across r²SCAN's least direct gap, at X, is forbidden or nearly so: its Kane energy 2|p|²/m is under 0.01 eV. The first transition at that point whose mean Kane energy is 1 eV or more lies 0.21 eV higher.", "Up to 12 eV, the mean ε₂, smoothed by 0.1 eV, has 5 peaks, of which the lowest in energy and the most prominent are 5.8 at 5.8 eV, 5.5 at 6.5 eV, 3.4 at 8.8 eV and 1.9 at 11.2 eV.", "Spin–orbit coupling, which is left out, narrows the band gap by 0.08 eV, and may move the onsets by as much.", "The remaining notes are on the crystal's structure and ground state.", "The crystal's relaxation began in space group I4/mmm with 9 atoms in the primitive cell, and ended within 0.03 Å of the higher symmetry of space group Fm-3m."]}, "run_times": {"this_property": ["HSE06 single point (9 atoms, 4×4×4 k-mesh): 6 s on 16 vCPUs (AMD EPYC).", "r²SCAN single point with independent-particle optics (9 atoms, 5×5×5 k-mesh, 54 bands, k·p interpolation between the k-points): 16 s on 4 vCPUs (Intel Xeon).", "r²SCAN single point with independent-particle optics (9 atoms, 5×5×5 k-mesh, 1 k-point for the optics, 22 empty bands): 6 s on 4 vCPUs (Intel Xeon).", "Together these used 3.1 vCPU-minutes."]}}